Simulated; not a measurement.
{"formula": "La6RhZn", "space_group": "I4/mmm", "property": "relaxed structure and formation energy", "method": {"name": "r²SCAN", "program": "dft", "known_error": "On alloys and other crystals with few anions or none in our tests, it missed measured formation enthalpies by 0.05 eV per atom and volumes by 1.5% on average. Its competing phases and elements may have used any of our builds. Put on one zero, their energies agreed within 0.13 meV per atom in nine of ten, but about one magnetic run in fifty ended in another state."}, "notes": ["A learned potential took the relaxation's first steps, and DFT finished it. No distortion of lower symmetry was looked for, except any that an order of spins or orbitals brings, so the crystal may be unstable against one.", "The hull is built from a list of measured and predicted phases of these elements, in the same method. Most of those were relaxed by a learned potential and then loosely by DFT, which in a few left the potential's cell as it was.", "In our tests the cohesive energies of 22 transition metals missed by 0.4 eV per atom on average, and a compound carries its elements' errors in proportion.", "The states at the Fermi level are averaged over about 0.1 eV.", "A label such as La1 counts that element's sites, in the structure's order.", "The formation energy is relative to double hcp La, fcc Rh and hcp Zn.", "Our list of phases has no other structure of this formula, so none was compared.", "r²SCAN can give a metal moments that are too large, or that the real one lacks, and can choose the wrong order."], "structure": {"cell": {"a": 5.267, "c": 18.022}, "sites": [["La", "4e", 0, 0, 0.2535], ["La", "8g", 0, 0.5, 0.0978], ["Rh", "2a", 0, 0, 0], ["Zn", "2b", 0, 0, 0.5]], "relaxed_in": "r²SCAN", "before_relaxation": {"source": "a calculated one from the Alexandria database", "space_group": "I4/mmm", "cell": {"a": 5.233, "c": 18.02}, "sites": [["La", "4e", 0, 0, 0.2529], ["La", "8g", 0, 0.5, 0.0982], ["Rh", "2a", 0, 0, 0], ["Zn", "2b", 0, 0, 0.5]]}}, "values": {"formation_energy_eV_per_atom": -0.252, "energy_above_hull_meV_per_atom": 76, "cohesive_energy_eV_per_atom": 4.06, "band_gap_eV": 0.0, "states_at_fermi_level_per_eV_per_atom": 0.91, "unenhanced_sommerfeld_coefficient_mJ_per_K2_per_mol_of_atoms": 2.15, "density_g_per_cm3": 6.65, "volume_Å3_per_atom": 31.25, "magnetic_order": "antiferromagnetic", "kind_of_order_is_decided_in_this_method": true, "net_moment_μB_per_formula_unit": 0.0, "dimensions_of_bonding": 3, "is_polar": false, "nearest_neighbours_Å": {"La–Rh": 3.17, "La–Zn": 3.17, "La–La": 3.53}, "neighbours": {"La1": "12 La (4 at 3.73, 4 at 3.76 and 4 at 3.85 Å) [cuboctahedron]", "La2": "2 Rh at 3.17 Å, 2 Zn at 3.17 Å and 9 La at 3.53 to 3.85 Å", "Rh": "8 La at 3.17 Å [cube]", "Zn": "8 La at 3.17 Å [cube]"}, "shortest_distances_of_other_pairs_Å": {"Rh–Zn": 3.72}, "lowest_mixture_of_other_formulas": [{"formula": "La7Rh3", "space_group": "P6_3mc", "share_of_atoms": 0.417, "formation_energy_eV_per_atom": -0.572, "structure_is_from": "the Materials Project"}, {"formula": "La2Zn", "space_group": "I4/mmm", "share_of_atoms": 0.375, "formation_energy_eV_per_atom": -0.242, "structure_is_by_analogy": true}, {"formula": "La", "share_of_atoms": 0.208}], "energy_above_that_mixture_meV_per_atom": 76}, "run_times": {"relaxation_and_ground_state": ["The learned potential PET-MAD, first guess at the structure, which DFT may not use (8 atoms): 12 s on 4 vCPUs (AMD EPYC).", "r²SCAN single point, 12 runs: from 8 s (8 atoms, 147 k-points, light settings) to 2.2 min (8 atoms, 147 k-points, spin-polarised, light settings) on 4 vCPUs, summing to 5.7 min.", "r²SCAN single point (16 atoms, 196 k-points, spin-polarised): 52 s on 16 vCPUs (Intel Xeon).", "r²SCAN relaxation, 3 runs (spin-polarised): from 26 s (8 atoms, 147 k-points, 9 steps) to 36 s (16 atoms, 72 k-points, 6 steps) on 16 vCPUs (Intel Xeon), summing to 96 s.", "r²SCAN single point with band energies (16 atoms, 196 k-points, bands at 78 k-points, spin-polarised): 1.8 min on 16 vCPUs (Intel Xeon).", "Together these used 92 vCPU-minutes."]}}